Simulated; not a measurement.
{"property": "energy of a planar fault in a random alloy", "host": "ZnSe", "host_structure": "zinc-blende", "alloy": "ZnSe(1−x)S(x) at x = 0.75", "fault": "intrinsic stacking fault on (1 1 1)", "series": ["The intrinsic stacking fault on (1 1 1) in zinc-blende ZnSe(1−x)S(x)"], "definition": "The energy is the excess over the same cell before it slips, for each unit of area. It's the mean over six planes, each slipped in turn in its three directions, with no atoms changing places, and so with no segregation. The alloy is taken as random, in the host's structure, and needn't be stable so.", "method": "r²SCAN, with plane waves and PAW, in a leaning periodic cell of 144 atoms with no vacuum, and one fault in its 19 Å. The cell is a special quasirandom one of our own making, with as many guests in each plane, annealed so that their pairs, and the changes in those on slipping, are near a random alloy's. Its volume and atoms were relaxed. After each slip the atoms and the cell's height relaxed again. The plane waves faded out smoothly about a cutoff of 450 eV, with Gaussian smearing of 0.02 eV, and energies are taken to zero width. It was relaxed on 2×2×1 k-points, and its energy is on 3×3×1. The DFT code's search for lower electronic states ran on each final structure, and included magnetic ones. HSE06 and PBEsol repeated every slip as single points on r²SCAN's structures, at 300 and 300 eV. The structures were scaled by 0.994 for PBEsol, which brings the pure host to that functional's own volume. HSE06 took the coarser mesh, and its energies add r²SCAN's change from that to the finer one. There is no spin–orbit coupling, and no vibration or temperature. r²SCAN took 3 such cells, from different seeds, and the energy is their mean. The other methods took the first alone, and add r²SCAN's change from that to the mean. The details below are the first's.", "known_errors": "The changes from the pure host missed their check against six measured alloys, of Cu, Ag, Ni and Ge. All fell, as measured, but five fell too far, and the median error was 91% (19 mJ/m²). In Cu that can take the energy below zero, where the measured ones stay positive. The one semiconductor was GeSi, whose measured change is within its own error. Real alloys needn't be random. Denser k-meshes moved three metallic alloys' energies by about 2 mJ/m² or less, which is up to a third of a small one. Six pure metals in this short cell were within 3 mJ/m² of their own records, which is 16% for Ag. Dilute cells from different seeds can be alike, and then understate the error.", "fault_energy_mJ_per_m2": {"r2SCAN": 13.7, "HSE06": 7.3, "PBEsol": 13.9}, "agreement": "The methods agree on the sign. They span 6.6, or 57% of their mean size.", "by_cell_r2SCAN_mJ_per_m2": [14.0, 13.8, 13.3], "by_slip_mJ_per_m2": {"r2SCAN": [14.6, 13.7, 11.8, 14.3, 13.7, 13.2, 13.5, 13.9, 15.6, 16.4, 12.0, 12.6, 14.9, 15.4, 14.0, 14.6, 15.6, 13.0], "HSE06": [8.2, 7.2, 5.5, 7.9, 7.3, 6.8, 7.1, 7.5, 9.2, 9.9, 5.7, 6.2, 8.4, 8.8, 7.7, 8.2, 9.2, 6.6], "PBEsol": [14.8, 13.8, 11.9, 14.5, 13.8, 13.4, 13.6, 14.1, 15.8, 16.6, 12.1, 12.7, 15.0, 15.5, 14.2, 14.8, 15.7, 13.1]}, "standard_deviation_of_single_slips_r2SCAN_mJ_per_m2": 1.3, "at_the_fault_r2SCAN": {"on_the_coarser_mesh_mJ_per_m2": 14.0, "expansion_along_the_normal_ang": 0.019, "bonds_across_a_plane": {"Se–Zn": {"count": 9.0, "mean_ang": 2.437}, "S–Zn": {"count": 27.0, "mean_ang": 2.343}}}, "before_the_slip_r2SCAN": {"a_ang": 5.458, "a_over_the_host's": 0.9631, "bonds_in_the_cell": {"Se–Zn": {"count": 72.0, "mean_ang": 2.434}, "S–Zn": {"count": 216.0, "mean_ang": 2.341}}, "mean_bader_charges_e": {"Zn": 0.94, "S": -0.97, "Se": -0.84}, "cell_ang": [[11.577, -6.684, 0.0], [0.0, 13.368, 0.0], [0.0, 0.0, 18.906]], "atoms_ang": ["Zn 1.924 1.116 0.378", "Zn 3.862 4.466 0.397", "Zn 5.704 1.134 0.387", "Zn 7.722 4.372 0.412", "Zn 9.732 1.144 0.325", "Zn 0.006 11.141 0.410", "Zn 1.929 7.824 0.415", "Zn 3.827 -2.230 0.395", "Zn 5.717 7.828 0.424", "Zn 7.661 -2.275 0.455", "Zn 9.732 -5.614 0.378", "Zn 0.077 4.519 0.349", "S 1.941 1.084 2.726", "S 3.874 4.476 2.741", "S 5.741 1.115 2.720", "S 7.692 4.453 2.750", "Se 9.666 1.124 2.754", "S 0.023 11.130 2.757", "S 1.967 7.826 2.767", "S 3.842 -2.236 2.740", "S 5.758 7.814 2.768", "S 7.675 -2.234 2.783", "Se 9.649 -5.599 2.801", "Se 0.037 4.472 2.781", "Zn 3.832 2.243 3.451", "Zn 5.785 5.588 3.514", "Zn 7.635 2.246 3.481", "Zn 9.648 5.452 3.559", "Zn 0.083 8.941 3.586", "Zn 1.941 -1.120 3.531", "Zn 3.866 8.935 3.563", "Zn 5.750 -1.100 3.474", "Zn 7.645 -4.430 3.570", "Zn 9.579 -1.156 3.611", "Zn 0.083 2.188 3.606", "Zn 2.015 5.633 3.592", "Se 3.800 2.254 5.881", "S 5.776 5.631 5.859", "Se 7.749 2.237 5.912", "S 9.665 5.548 5.893", "S 0.045 8.906 5.923", "S 1.902 -1.146 5.878", "S 3.853 8.903 5.912", "Se 5.779 -1.144 5.912", "S 7.725 -4.459 5.906", "S 9.677 -1.145 5.947", "S -0.013 2.233 5.939", "S 1.934 5.606 5.935", "Zn -0.001 -0.002 6.624", "Zn 1.842 3.408 6.741", "Zn 3.773 -0.028 6.722", "Zn 5.776 3.442 6.649", "Zn 7.784 -0.049 6.754", "Zn 9.750 3.368 6.724", "Zn 0.005 6.693 6.701", "Zn 1.944 10.019 6.700", "Zn 3.856 6.698 6.704", "Zn 5.791 -3.440 6.724", "Zn 7.738 6.679 6.595", "Zn 9.636 -3.363 6.714", "Se 0.020 -0.008 9.064", "S 1.896 3.373 9.081", "S 3.843 -0.012 9.049", "Se 5.763 3.350 9.066", "S 7.757 -0.039 9.084", "S 9.715 3.291 9.063", "S -0.005 6.678 9.054", "S 1.935 9.998 9.044", "S 3.821 6.713 9.052", "S 5.785 -3.341 9.059", "Se 7.715 6.711 9.031", "S 9.645 -3.309 9.066", "Zn 1.992 1.164 9.875", "Zn 3.774 4.522 9.862", "Zn 5.805 1.020 9.775", "Zn 7.819 4.412 9.809", "Zn 9.661 1.089 9.862", "Zn 0.032 11.069 9.896", "Zn 1.901 7.793 9.837", "Zn 3.847 -2.234 9.763", "Zn 5.710 7.829 9.859", "Zn 7.709 -2.248 9.858", "Zn 9.659 -5.484 9.906", "Zn -0.019 4.473 9.857", "S 1.902 1.137 12.213", "S 3.789 4.486 12.196", "Se 5.807 1.093 12.213", "Se 7.759 4.474 12.229", "S 9.692 1.098 12.209", "S 0.017 11.133 12.235", "S 1.891 7.771 12.190", "Se 3.841 -2.244 12.195", "S 5.776 7.803 12.190", "S 7.749 -2.253 12.205", "S 9.661 -5.531 12.242", "S -0.007 4.460 12.202", "Zn 3.805 2.270 12.954", "Zn 5.708 5.588 12.927", "Zn 7.807 2.194 13.052", "Zn 9.738 5.633 13.026", "Zn 0.012 8.917 13.012", "Zn 1.883 -1.066 13.031", "Zn 3.824 8.820 12.960", "Zn 5.850 -1.188 13.055", "Zn 7.703 -4.464 12.978", "Zn 9.661 -1.118 12.967", "Zn 0.004 2.260 12.997", "Zn 1.887 5.576 13.011", "Se 3.848 2.207 15.383", "Se 5.779 5.565 15.358", "S 7.775 2.214 15.386", "S 9.701 5.589 15.365", "S -0.023 8.924 15.357", "S 1.903 -1.109 15.374", "Se 3.836 8.911 15.392", "S 5.809 -1.146 15.385", "S 7.731 -4.430 15.318", "S 9.664 -1.099 15.306", "S -0.002 2.232 15.344", "S 1.879 5.566 15.361", "Zn 0.016 0.029 16.159", "Zn 1.861 3.373 16.182", "Zn 3.858 -0.100 16.171", "Zn 5.870 3.286 16.201", "Zn 7.737 -0.020 16.074", "Zn 9.662 3.372 16.152", "Zn -0.015 6.708 16.121", "Zn 1.842 10.066 16.182", "Zn 3.772 6.633 16.232", "Zn 5.856 -3.338 16.197", "Zn 7.791 6.733 16.076", "Zn 9.653 -3.320 16.033", "S 0.045 -0.025 18.499", "S 1.954 3.342 18.519", "S 3.829 -0.024 18.515", "S 5.775 3.336 18.538", "Se 7.709 0.003 18.502", "S 9.674 3.363 18.499", "S 0.052 6.718 18.464", "S 1.910 10.032 18.528", "S 3.822 6.681 18.561", "S 5.750 -3.342 18.539", "Se 7.704 6.672 18.506", "Se 9.667 -3.329 18.470"]}, "run_times": ["r²SCAN relaxation of the perfect crystal, in the DFT code (2 atoms): 9 s on 8 vCPUs (AMD EPYC).", "r²SCAN relaxation and single point of the perfect alloy, in the DFT code, 3 runs (144 atoms): 720 to 1,072 s each on 16 vCPUs (AMD EPYC 9755, Intel Xeon).", "r²SCAN relaxation and single point of the alloy, slipped on one plane, in the DFT code, 54 runs (144 atoms): 399 to 2,432 s each on 16 vCPUs (AMD EPYC, AMD EPYC 9755, Intel Xeon).", "HSE06 single points on r²SCAN's structures, in the DFT code (144 atoms): 204 s on one H100.", "PBEsol search for the perfect crystal's volume, in the DFT code (2 atoms): 4 s on 8 vCPUs (AMD EPYC).", "PBEsol single points on r²SCAN's structures, in the DFT code, 19 runs (144 atoms): 106 to 332 s each on 16 vCPUs (AMD EPYC, AMD EPYC 9755, Intel Xeon, Intel Xeon 6975P-C)."]}